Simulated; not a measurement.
{"formula": "PuS2Br2", "space_group": "C2/m", "property": "band gap", "method": {"name": "HSE06, without phonons or spin–orbit coupling", "program": "dft", "known_error": "We have no test on such magnets, and in our tests on four magnetic dioxides of actinides HSE06 missed the measured gap by 0.3 eV on average."}, "notes": ["Whether the gap is direct is judged in the zone of the magnetic cell, which is twice as large as the crystal's primitive cell and folds its bands.", "Spin–orbit coupling, which is left out, splits a partly filled f shell, and may change this gap markedly.", "The remaining notes are on the crystal's structure and ground state.", "A partly filled 5f shell has several states in r²SCAN, and a calculation can end in one that is up to 0.1 eV per atom above the lowest, with another gap and another ranking of the magnetic orders.", "r²SCAN puts the filled 5f levels of plutonium too high and the empty ones too low, so the real gap may be much wider than r²SCAN's, as it was by 1.5 to 2 eV in our tests of three dioxides.", "r²SCAN+rVV10 can choose the wrong magnetic order, or give one to a crystal that really has none."], "caution": "The crystal's structure or ground state is in some doubt; see the notes after the results.", "values": {"band_gap_eV": 1.39, "gap_type": "indirect", "least_direct_gap_eV": 1.43, "band_gap_with_spin_orbit_eV": null}, "structure": {"cell": {"a": 7.147, "b": 12.669, "c": 6.976, "beta": 111.66}, "sites": [["Pu", "4g", 0, 0.1478, 0], ["S", "4i", 0.1169, 0, 0.3113], ["S", "4i", 0.3051, 0, 0.1516], ["Br", "8j", 0.2618, 0.3068, 0.249]], "relaxed_in": "r²SCAN+rVV10", "starting_structure": "a calculated one from the Alexandria database"}, "ground_state": {"method": "r²SCAN+rVV10", "program": "dft", "energy_above_hull_meV_per_atom": 22, "band_gap_eV": 0.67, "band_gap_with_spin_orbit_eV": 0.73, "magnetic_order": "antiferromagnetic", "kind_of_order_is_decided_in_this_method": false}, "notes_on_the_results": {"notes": ["HSE06 with spin–orbit coupling isn't set up here for magnets. The change that the coupling makes in r²SCAN+rVV10 would leave a gap of 1.46 eV, but what it does to this partly filled shell there needn't hold in HSE06.", "The remaining notes are on the crystal's structure and ground state.", "The ground state's moments on plutonium are the spins alone, without the orbital moments that spin–orbit coupling brings. The real moments on plutonium, and their order, may be quite different, or they may vanish.", "The magnetic order is undecided, since the lowest states are too close to rank with confidence."]}, "run_times": {"this_property": ["HSE06 single point with band energies, 2 runs (20 atoms, 12 k-points, bands at 4 k-points, spin-polarised): 9.2 to 15 min each on 16 vCPUs.", "PBEsol+U single point, 2 runs (20 atoms, 9 k-points, spin-polarised): 17 s to 2.7 min each on 4 vCPUs (Intel Xeon).", "PBEsol+U search for the lowest filling of the orbitals (20 atoms, 9 k-points, spin-polarised, light settings): 4.0 min on 4 vCPUs (Intel Xeon).", "Together these used 7.0 vCPU-hours."]}}